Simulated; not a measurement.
{"formula": "GaAl7N8", "space_group": "Cm", "property": "a dopant's or impurity's charge states, levels and formation energy", "of": {"defect": "B on N's site", "site": ["N", "4b", 0.1471, 0.2548, 0.1709]}, "series": ["Guests on N's site in GaAl7N8 (Cm)", "B on N's site in different crystals"], "results": {"r²SCAN": {"method": {"name": "r²SCAN supercell at one k-point, searched from several starting structures in PBEsol, corrected for its size, and set against HSE06's band edges, with the energies of the states that are stable or nearly so from a larger supercell of 128 atoms", "program": "VASP 6.6.1 for the supercells and the alignment of the band edges, and our DFT code for the host's permittivities, gap in HSE06 and competing phases, with our own scripts for the search, the relaxations and the size correction", "known_error": "As it's run here, against 16 measured levels of s and p elements on a site (12 in Si or Ge), this method was 0.09 eV off on average, or 7% of the gap (34% at worst), where guessing mid-gap is 31% off. That passed our mark. It gave no value for 2 more. The tests of the method as it's run here weren't blind: the calculation, and our rules for which values count, were refined after results on those cases had been seen, though nothing was fitted to them. Formation energies were checked only for 8 interstitial 3d metals in Si, and were 0.43 eV (16%) from measured ones on average, and mostly too low.", "formation_energies": "They are VASP's, all lowered by 0.13 eV, which is our DFT code's difference from it on single points at a charge of 0, each with its own elements. That is because VASP's PAW files here are lighter."}, "values": {"host_band_gap_in_HSE06_eV": 5.23, "stable_charges": null, "transition_levels": [{"charges": "+4/+2", "above_valence_band_eV": null, "below_conduction_band_eV": null}, {"charges": "+2/+1", "above_valence_band_eV": null, "below_conduction_band_eV": null}, {"charges": "+1/0", "above_valence_band_eV": 1.85, "below_conduction_band_eV": 3.38}, {"charges": "0/-1", "above_valence_band_eV": 2.85, "below_conduction_band_eV": 2.38}, {"charges": "-1/-2", "above_valence_band_eV": 3.78, "below_conduction_band_eV": 1.45}], "formation_energy_with_fermi_level_at_valence_band_top_eV": {"+4": 0.59, "+3": 2.25, "+2": null, "+1": 5.18, "0": 7.03, "-1": 9.88, "-2": 13.66}, "formation_energy_with_fermi_level_in_mid_gap_eV": 7.03, "growth_for_these_energies": {"favours_the_defect": "most", "chemical_potentials_from_elements_at_0_K_eV": {"B": -1.45, "N": -1.3}, "in_equilibrium_with": ["elemental Ga", "solid GaN from the Materials Project", "solid BN from the Materials Project"]}, "unpaired_electrons": {"+4": 0, "+2": 0, "+1": 3, "0": 2, "-1": 1, "-2": 0}, "capture_of_a_carrier": {"charge_before": -1, "captures": "hole", "zero_phonon_line_eV": 2.85, "relaxation_energy_eV": 0.68, "mean_phonon_energy_meV": 72, "huang_rhys_factor": 9.5, "classical_barrier_to_nonradiative_capture_eV": 1.73, "emission_peak_if_radiative_eV": 2.17, "emission_width_at_300_K_eV": 0.55}}, "bader_charges": {"method": "Bader's partition of r²SCAN's density in our DFT code, on VASP's structures and spins, in units of e. They are usually much smaller than formal charges.", "by_the_cell's_charge": {"+4": {"guest": 2.18, "atom_that_it_replaces": -2.29, "nearest_neighbours": [{"element": "N", "count": 3, "mean_charge": -2.36, "in_the_perfect_crystal": -2.36}]}, "+1": {"guest": -1.52, "atom_that_it_replaces": -2.29, "nearest_neighbours": [{"element": "Ga", "count": 1, "mean_charge": 1.45, "in_the_perfect_crystal": 1.65}, {"element": "Al", "count": 3, "mean_charge": 2.45, "in_the_perfect_crystal": 2.5}]}, "0": {"guest": -1.93, "atom_that_it_replaces": -2.29, "nearest_neighbours": [{"element": "Ga", "count": 1, "mean_charge": 1.34, "in_the_perfect_crystal": 1.65}, {"element": "Al", "count": 3, "mean_charge": 2.44, "in_the_perfect_crystal": 2.5}]}, "−1": {"guest": -2.41, "atom_that_it_replaces": -2.29, "nearest_neighbours": [{"element": "Ga", "count": 1, "mean_charge": 1.27, "in_the_perfect_crystal": 1.65}, {"element": "Al", "count": 3, "mean_charge": 2.43, "in_the_perfect_crystal": 2.5}]}, "−2": {"guest": -2.88, "atom_that_it_replaces": -2.29, "nearest_neighbours": [{"element": "Ga", "count": 1, "mean_charge": 1.19, "in_the_perfect_crystal": 1.65}, {"element": "Al", "count": 3, "mean_charge": 2.41, "in_the_perfect_crystal": 2.5}]}}}, "second_code": {"method": "Our DFT code repeated the stable states in r²SCAN as single points on VASP's structures and spins, with its own PAW files and its own energies of the elements. It then searched each for a lower electronic state, with the spin free and the atoms held. The structures, the band edges, any change in a larger supercell and any hydrogen-like estimate are taken from the first calculation, so those aren't checked.", "levels_above_valence_band": {"(+1/0)": {"VASP_eV": 1.85, "dft_eV": 1.88, "difference_as_percent_of_the_gap": 0.4}, "(0/−1)": {"VASP_eV": 2.85, "dft_eV": 2.84, "difference_as_percent_of_the_gap": -0.1}, "(−1/−2)": {"VASP_eV": 3.78, "dft_eV": 3.75, "difference_as_percent_of_the_gap": -0.6}}, "formation_energy_from_the_elements_in_mid_gap": {"VASP_eV": 7.01, "dft_eV": 6.88, "difference_as_percent": -1.8}, "search_by_charge": {"+4": "It found no state more than 0.05 eV lower.", "+1": "It found no state more than 0.05 eV lower.", "0": "It found no state more than 0.05 eV lower.", "−1": "It found no state more than 0.05 eV lower.", "−2": "It found no state more than 0.05 eV lower."}}, "g0w0": {"method": "Our DFT code ran G₀W₀ from r²SCAN, without spin–orbit coupling, on the host's own cell, with a k-mesh of 3×3×3, and on the defect's closed shells, with the supercell's 64 sites and one k-point. A closed shell's quasiparticle gives the level with the atoms held, and our own code corrects that for the cell's size, taking its charge as a point. VASP's energy of the relaxation that follows is added where an electron leaves, and subtracted where one arrives. A level that takes several electrons at once is the mean of its steps. These levels weren't converged in the cell's size or checked against measurements, and a d or f level can depend strongly on the functional from which G₀W₀ starts.", "host's_gap_eV": 5.96, "levels": {"(−1/−2)": {"r²SCAN's_level_as_percent_of_HSE06's_gap": 72, "G₀W₀'s_level_above_its_valence_band_eV": 4.01, "as_percent_of_its_gap": 67, "steps": [{"from_charge": -2, "to_charge": -1, "G₀W₀'s_level_with_the_atoms_held_eV": 3.28, "r²SCAN's_relaxation_energy_eV": 0.65, "change_in_a_larger_supercell_eV": 0.08}]}}}}, "HSE06": {"method": {"name": "HSE06 supercell at one k-point, with the atoms relaxed from where r²SCAN left them after a search in PBEsol, and corrected for its size, with r²SCAN's changes of energy in a larger supercell of 128 atoms", "program": "Our DFT code, after the semilocal runs in VASP 6.6.1, with our own scripts for the search, the relaxations and the size correction", "known_error": "As it's run here, against 18 measured levels of s and p elements on a site (13 in Si or Ge), this method was 0.08 eV off on average, or 9% of the gap (36% at worst), and mostly too high, where guessing mid-gap is 32% off. That passed our mark. The tests of the method as it's run here weren't blind: the calculation, and our rules for which values count, were refined after results on those cases had been seen, though nothing was fitted to them."}, "values": {"host_band_gap_eV": 5.23, "stable_charges": null, "transition_levels": [{"charges": "+4/+1", "above_valence_band_eV": null, "below_conduction_band_eV": null}, {"charges": "+1/0", "above_valence_band_eV": 1.74, "below_conduction_band_eV": 3.49}, {"charges": "0/-1", "above_valence_band_eV": 2.71, "below_conduction_band_eV": 2.52}, {"charges": "-1/-2", "above_valence_band_eV": 3.57, "below_conduction_band_eV": 1.65}], "capture_of_a_carrier": {"charge_before": -1, "captures": "hole", "zero_phonon_line_eV": 2.71, "relaxation_energy_eV": 0.69, "mean_phonon_energy_meV": 74, "huang_rhys_factor": 9.3, "classical_barrier_to_nonradiative_capture_eV": 1.47, "emission_peak_if_radiative_eV": 2.02, "emission_width_at_300_K_eV": 0.57}}}, "DD-RSH-CAM": {"method": {"name": "DD-RSH-CAM supercell at one k-point, with the atoms relaxed from where r²SCAN left them after a search in PBEsol, and corrected for its size, with r²SCAN's changes of energy in a larger supercell of 128 atoms", "program": "Our DFT code, after the semilocal runs in VASP 6.6.1, with our own scripts for the search, the relaxations and the size correction", "known_error": "As it's run here, against 16 measured levels of s and p elements on a site (13 in Si or Ge), this method was 0.10 eV off on average, or 10% of the gap (42% at worst), and mostly too high, where guessing mid-gap is 31% off. That passed our mark. It gave no value for 2 more. The tests of the method as it's run here weren't blind: the calculation, and our rules for which values count, were refined after results on those cases had been seen, though nothing was fitted to them."}, "values": {"host_band_gap_eV": 5.99, "stable_charges": null, "transition_levels": [{"charges": "+4/+3", "above_valence_band_eV": 2.18, "below_conduction_band_eV": 3.81}, {"charges": "+3/+1", "above_valence_band_eV": null, "below_conduction_band_eV": null}, {"charges": "+1/0", "above_valence_band_eV": 2.34, "below_conduction_band_eV": 3.64}, {"charges": "0/-1", "above_valence_band_eV": 3.3, "below_conduction_band_eV": 2.68}, {"charges": "-1/-2", "above_valence_band_eV": 4.18, "below_conduction_band_eV": 1.81}], "capture_of_a_carrier": {"charge_before": -1, "captures": "hole", "zero_phonon_line_eV": 3.3, "relaxation_energy_eV": 0.73, "mean_phonon_energy_meV": 75, "huang_rhys_factor": 9.7, "classical_barrier_to_nonradiative_capture_eV": 2.26, "emission_peak_if_radiative_eV": 2.57, "emission_width_at_300_K_eV": 0.58}}}}, "formation_energy_from_the_elements_in_mid_gap": {"about": "The guest comes from its element at 0 K, and any atom that it replaces returns to its own, so no compound limits their chemical potentials. The Fermi level is in the middle of HSE06's gap, and each method has its own lowest charge there. The elements have r²SCAN's structures and magnetic orders in each method, but for weak moments and moves worth under 0.05 eV, and any change that r²SCAN found in a larger supercell is added in each. Unless it's noted otherwise, the r²SCAN and rev-vdW-DF2 values are VASP's, shifted by our DFT code's difference from it on single points in r²SCAN. The HSE06 value comes from the same code and supercells as its levels, with no dispersion forces. The rev-vdW-DF2 value comes from single points in VASP on r²SCAN's structures and spins, at each charge within 0.5 eV of the lowest in r²SCAN. HSE06's and rev-vdW-DF2's formation energies haven't been checked against measurements.", "r²SCAN": {"program": "VASP, shifted towards our DFT code", "charge": 0, "energy_eV": 6.88}, "HSE06": {"no_value": "It isn't settled in this method."}, "rev-vdW-DF2": {"program": "VASP, shifted towards our DFT code", "charge": 0, "energy_eV": 6.78}, "agreement": {"on_the_sign": "they agree", "spread_eV": 0.1, "spread_as_percent_of_the_mean_size": 1}}, "explaining_quantities": {"about": "These are for the first supercell, and the charges that came out stable, except those whose energy is only an estimate. Each functional relaxes from the last one's structure, and stops once it's predicted to gain under 8 meV more (16 in r²SCAN, after its first step), so distances may be a few hundredths of an Å off its own minimum, or still the last one's. One k-point can split bonds that should be equal, by as much as 6% for a soft centre in a narrow gap, and so a splitting of that size doesn't show a real distortion. A guest's move off its site may be false too. Orbitals are Kohn–Sham ones at the supercell's one k-point, which misses the band edges, and count from that functional's own valence-band top with no correction for the cell's charge, so they aren't transition levels. The nearest atoms needn't all be bonded.", "host_band_edges_on_r²SCAN's_structure_with_the_mean_potentials_aligned": {"r²SCAN": {"valence_band_top_eV": 0.0, "conduction_band_bottom_eV": 4.48}, "HSE06": {"valence_band_top_eV": -0.63, "conduction_band_bottom_eV": 4.59}}, "host_static_permittivity_in_r²SCAN_principal_values": [8.0, 8.0, 9.3], "r²SCAN": {"moments_and_shares": "within VASP's atomic spheres", "nearest_atoms_of_the_replaced_atom_Å": {"Al": [1.88, 1.88, 1.89], "Ga": [1.94]}, "by_charge": {"+4": {"is_settled": false, "nearest_atoms_Å": {"Ga": [2.13]}, "guest_off_its_site_Å": 2.48, "largest_move_of_a_host_atom_Å": 0.82, "the_cell's_moment_μB": 0, "highest_filled_orbital": {"eV": -0.15, "percent_on_the_guest": 0}, "lowest_empty_orbital": {"eV": 3.46, "percent_on_the_guest": 2}}, "+1": {"is_settled": false, "nearest_atoms_Å": {"Ga": [2.07], "Al": [2.12, 2.12, 2.15]}, "guest_off_its_site_Å": 0.04, "largest_move_of_a_host_atom_Å": 0.27, "the_cell's_moment_μB": 3, "moment_on_the_guest_μB": 0.91, "highest_filled_orbital": {"eV": 0.41, "percent_on_the_guest": 31}, "lowest_empty_orbital": {"eV": 1.88, "percent_on_the_guest": 34}}, "0": {"is_settled": false, "no_atom_moved_in_this_functional": true, "nearest_atoms_Å": {"Ga": [1.97], "Al": [2.03, 2.07, 2.08]}, "guest_off_its_site_Å": 0.09, "largest_move_of_a_host_atom_Å": 0.16, "the_cell's_moment_μB": 2, "moment_on_the_guest_μB": 0.61, "highest_filled_orbital": {"eV": 1.16, "percent_on_the_guest": 35}, "lowest_empty_orbital": {"eV": 2.39, "percent_on_the_guest": 40}}, "-1": {"is_settled": false, "no_atom_moved_in_this_functional": true, "nearest_atoms_Å": {"Ga": [1.94], "Al": [1.99, 2.0, 2.0]}, "guest_off_its_site_Å": 0.05, "largest_move_of_a_host_atom_Å": 0.12, "the_cell's_moment_μB": 1, "moment_on_the_guest_μB": 0.31, "highest_filled_orbital": {"eV": 1.71, "percent_on_the_guest": 41}, "lowest_empty_orbital": {"eV": 2.89, "percent_on_the_guest": 40}}, "-2": {"is_settled": false, "no_atom_moved_in_this_functional": true, "nearest_atoms_Å": {"Ga": [1.9], "Al": [1.94, 1.94, 1.97]}, "guest_off_its_site_Å": 0.09, "largest_move_of_a_host_atom_Å": 0.21, "the_cell's_moment_μB": 0, "highest_filled_orbital": {"eV": 2.15, "percent_on_the_guest": 40}, "lowest_empty_orbital": {"eV": 5.61, "percent_on_the_guest": 1}}}}, "HSE06": {"moments_and_shares": "Hirshfeld's and Voronoi's, in our DFT code", "nearest_atoms_of_the_replaced_atom_Å": {"Al": [1.88, 1.88, 1.9], "Ga": [1.93]}, "by_charge": {"+4": {"is_settled": false, "nearest_atoms_Å": {"Ga": [2.13]}, "guest_off_its_site_Å": 2.49, "largest_move_of_a_host_atom_Å": 0.81, "the_cell's_moment_μB": 0, "highest_filled_orbital": {"eV": 0.04, "percent_on_the_guest": 1}, "lowest_empty_orbital": {"eV": 4.31, "percent_on_the_guest": 2}}, "+1": {"is_settled": false, "nearest_atoms_Å": {"Ga": [2.09], "Al": [2.12, 2.13, 2.16]}, "guest_off_its_site_Å": 0.04, "largest_move_of_a_host_atom_Å": 0.28, "the_cell's_moment_μB": 3, "moment_on_the_guest_μB": 1.25, "highest_filled_orbital": {"eV": 0.45, "percent_on_the_guest": 35}, "lowest_empty_orbital": {"eV": 2.7, "percent_on_the_guest": 42}}, "0": {"is_settled": false, "nearest_atoms_Å": {"Ga": [1.98], "Al": [2.04, 2.09, 2.09]}, "guest_off_its_site_Å": 0.09, "largest_move_of_a_host_atom_Å": 0.18, "the_cell's_moment_μB": 2, "moment_on_the_guest_μB": 0.82, "highest_filled_orbital": {"eV": 1.42, "percent_on_the_guest": 39}, "lowest_empty_orbital": {"eV": 3.27, "percent_on_the_guest": 43}}, "-1": {"is_settled": false, "nearest_atoms_Å": {"Ga": [1.95], "Al": [1.99, 2.0, 2.01]}, "guest_off_its_site_Å": 0.06, "largest_move_of_a_host_atom_Å": 0.12, "the_cell's_moment_μB": 1, "moment_on_the_guest_μB": 0.4, "highest_filled_orbital": {"eV": 1.85, "percent_on_the_guest": 41}, "lowest_empty_orbital": {"eV": 3.58, "percent_on_the_guest": 42}}, "-2": {"is_settled": false, "nearest_atoms_Å": {"Ga": [1.91], "Al": [1.93, 1.93, 1.97]}, "guest_off_its_site_Å": 0.08, "largest_move_of_a_host_atom_Å": 0.21, "the_cell's_moment_μB": 0, "highest_filled_orbital": {"eV": 2.24, "percent_on_the_guest": 41}, "lowest_empty_orbital": {"eV": 6.37, "percent_on_the_guest": 1}}}}, "DD-RSH-CAM": {"moments_and_shares": "Hirshfeld's and Voronoi's, in our DFT code", "nearest_atoms_of_the_replaced_atom_Å": {"Al": [1.88, 1.88, 1.89], "Ga": [1.93]}, "by_charge": {"+4": {"is_settled": false, "nearest_atoms_Å": {"Ga": [2.13]}, "guest_off_its_site_Å": 2.5, "largest_move_of_a_host_atom_Å": 0.8, "the_cell's_moment_μB": 0, "highest_filled_orbital": {"eV": 0.24, "percent_on_the_guest": 1}, "lowest_empty_orbital": {"eV": 5.27, "percent_on_the_guest": 1}}, "+3": {"is_settled": false, "nearest_atoms_Å": {"Al": [2.22, 2.24]}, "guest_off_its_site_Å": 1.84, "largest_move_of_a_host_atom_Å": 0.28, "the_cell's_moment_μB": 1, "moment_on_the_guest_μB": 0.25, "highest_filled_orbital": {"eV": 2.11, "percent_on_the_guest": 25}, "lowest_empty_orbital": {"eV": 4.49, "percent_on_the_guest": 22}}, "+1": {"is_settled": false, "nearest_atoms_Å": {"Ga": [2.11], "Al": [2.13, 2.13, 2.17]}, "guest_off_its_site_Å": 0.03, "largest_move_of_a_host_atom_Å": 0.3, "the_cell's_moment_μB": 3, "moment_on_the_guest_μB": 1.28, "highest_filled_orbital": {"eV": 0.51, "percent_on_the_guest": 37}, "lowest_empty_orbital": {"eV": 3.71, "percent_on_the_guest": 43}}, "0": {"is_settled": false, "nearest_atoms_Å": {"Ga": [1.99], "Al": [2.05, 2.09, 2.09]}, "guest_off_its_site_Å": 0.08, "largest_move_of_a_host_atom_Å": 0.19, "the_cell's_moment_μB": 2, "moment_on_the_guest_μB": 0.83, "highest_filled_orbital": {"eV": 1.55, "percent_on_the_guest": 41}, "lowest_empty_orbital": {"eV": 4.18, "percent_on_the_guest": 43}}, "-1": {"is_settled": false, "nearest_atoms_Å": {"Ga": [1.96], "Al": [1.99, 2.01, 2.01]}, "guest_off_its_site_Å": 0.05, "largest_move_of_a_host_atom_Å": 0.13, "the_cell's_moment_μB": 1, "moment_on_the_guest_μB": 0.41, "highest_filled_orbital": {"eV": 2.02, "percent_on_the_guest": 41}, "lowest_empty_orbital": {"eV": 4.55, "percent_on_the_guest": 42}}, "-2": {"is_settled": false, "nearest_atoms_Å": {"Ga": [1.93], "Al": [1.94, 1.94, 1.98]}, "guest_off_its_site_Å": 0.08, "largest_move_of_a_host_atom_Å": 0.2, "the_cell's_moment_μB": 0, "highest_filled_orbital": {"eV": 2.46, "percent_on_the_guest": 42}, "lowest_empty_orbital": {"eV": 7.22, "percent_on_the_guest": 1}}}}}, "structure": {"host": {"relaxed_in": "r²SCAN", "relaxed_by": "our DFT code", "cell": {"a": 10.019, "b": 6.231, "c": 7.364, "beta": 132.87}, "sites": [["Ga", "2a", 0, 0, 0], ["Al", "2a", 0.0854, 0, 0.6667], ["Al", "2a", 0.5012, 0, 0.0005], ["Al", "2a", 0.5827, 0, 0.666], ["Al", "4b", 0.2511, 0.2502, 0.5008], ["Al", "4b", 0.3348, 0.2494, 0.1681], ["N", "2a", 0.3109, 0, 0.0007], ["N", "2a", 0.3929, 0, 0.6667], ["N", "2a", 0.8052, 0, 1], ["N", "2a", 0.8928, 0, 0.6602], ["N", "4b", 0.0613, 0.2506, 0.5008], ["N", "4b", 0.1471, 0.2548, 0.1709]], "starting_structure": "an ordered model of a disordered alloy, made by putting other elements into a structure from the Materials Project or the Crystallography Open Database and relaxing it with the learned potential PET-OMat"}, "defect_in_r²SCAN": {"supercell_vectors_Å": [[-5.009, -6.231, -5.396], [5.009, -6.231, 5.396], [-5.01, -6.231, 5.398]], "the_16_nearest_atoms_from_the_guest_by_charge_Å": {"+4, not settled": [["N", -0.6, 0.4, -1.31], ["N", 1.41, 0.43, 0.25], ["N", -0.61, -0.92, 1.02], ["Ga", -1.72, 1.09, 0.61], ["Al", 1.42, 0.52, -1.65], ["Al", 1.41, -1.17, 1.28], ["Al", -1.28, -2.62, 0.24], ["Al", -1.29, -1.11, -2.39], ["Al", 1.91, 2.01, 1.16], ["N", -0.66, -2.63, -1.52], ["N", 1.81, -2.66, 0.29], ["N", 1.85, -1.08, -2.42], ["Al", 1.22, -2.61, -1.49], ["Al", -1.24, -1.03, 2.94], ["Al", -1.23, 2.04, -2.38], ["N", -3.55, 0.55, 0.31]], "+1, not settled": [["Ga", -0.69, -1.69, -0.98], ["Al", -0.69, 1.73, -1.0], ["Al", -0.7, 0.0, 2.0], ["Al", 2.15, 0.0, 0.0], ["N", 2.46, 1.58, -0.91], ["Al", -3.11, 0.01, 0.01], ["N", 0.01, 1.58, 2.69], ["N", 2.53, -1.58, -0.91], ["N", 2.52, 0.0, 1.83], ["N", -0.01, 3.12, 0.02], ["N", -2.56, 0.01, 1.82], ["N", -2.56, 1.58, -0.91], ["N", -0.03, -1.57, 2.73], ["N", -0.03, 1.59, -2.73], ["N", -0.01, -3.17, 0.02], ["N", 0.01, -1.57, -2.76]], "0, not settled": [["Ga", -0.67, -1.55, -1.02], ["Al", -0.57, 0.07, 1.95], ["Al", -0.64, 1.69, -1.0], ["Al", 2.08, 0.05, 0.06], ["Al", -3.03, 0.04, -0.01], ["N", -2.48, 0.06, 1.82], ["N", 0.02, -3.1, 0.0], ["N", 2.56, -1.51, -0.91], ["N", 2.5, 1.61, -0.91], ["N", 0.02, 3.14, 0.0], ["N", 0.01, -1.53, 2.75], ["N", -2.53, 1.63, -0.93], ["N", 0.05, 1.65, 2.72], ["N", -2.63, -1.55, -0.94], ["N", 2.6, 0.05, 1.86], ["N", 0.01, 1.63, -2.75]], "-1, not settled": [["Ga", -0.61, -1.55, -1.0], ["Al", -0.63, 0.09, 1.88], ["Al", -0.7, 1.64, -0.92], ["Al", 2.0, -0.03, 0.03], ["Al", -3.0, 0.02, -0.01], ["N", 2.5, 1.57, -0.91], ["N", -0.02, -1.52, 2.73], ["N", 0.0, 3.14, 0.0], ["N", -2.54, 0.03, 1.85], ["N", -0.02, 1.6, -2.71], ["N", 0.01, -3.15, 0.0], ["N", 0.03, 1.63, 2.73], ["N", 2.6, -1.58, -0.93], ["N", 2.6, 0.02, 1.84], ["N", -2.61, -1.58, -0.94], ["N", -2.59, 1.63, -0.94]], "-2, not settled": [["Ga", -0.54, -1.58, -0.92], ["Al", -0.55, 1.6, -0.94], ["Al", -0.56, -0.01, 1.85], ["Al", 1.97, -0.01, -0.01], ["Al", -2.83, 0.0, -0.01], ["N", -2.49, 0.0, 1.88], ["N", -2.49, 1.63, -0.96], ["N", 0.08, 3.14, -0.01], ["N", 0.09, 1.57, 2.72], ["N", -2.55, -1.63, -0.96], ["N", 2.6, 1.57, -0.93], ["N", 0.05, -1.59, 2.77], ["N", 0.07, 1.61, -2.77], ["N", 2.67, 0.0, 1.81], ["N", 0.09, -3.22, 0.0], ["N", 2.67, -1.57, -0.93]]}}}, "notes": {"on all the methods": ["Charges from +4 to −2 were calculated, in a supercell of 64 atoms whose images lie 9.6 Å apart. There, at one mean-value k-point, away from Γ, VASP relaxed 256 defect structures with PBEsol, and then, with r²SCAN, the best at each charge that the defect held. A relaxation stops, often at its first step in the second functional, once it is predicted to gain under 4 meV more in the first or 8 meV in the second (16 after its first step), and that gain is counted. One that runs out of steps may have up to 50 meV left. The size correction (after Kumagai and Oba) uses a static permittivity of 8.0 to 9.3 by axis. Of the structures in PBEsol, 52 began from random distortions on the reported site, at charges of +4, +3, +2, +1, 0, −1 and −2. Where PBEsol left other forms near the best there, the lowest few were relaxed in r²SCAN too. Last, eight in PBEsol began from the best structure of a nearby charge. That stage, with its finds carried to nearby charges, lowered the first supercell's own state by 0.19 eV at +4. Since the first supercell's size can decide between close structures, two more of them, at charges of +4 and +3, were relaxed in r²SCAN in a larger one too. No clearly lower state came of that. Each of three sites of N had its own search through the charges. The numbers here are for the site N6, on which the defect costs least in r²SCAN, to within 0.05 eV, at a charge of 0. Of the six sites that N has, only three were calculated.", "The levels on the other sites are only for information, and are from r²SCAN's energies in the first supercell, counted from HSE06's valence-band top. On N3 it costs 0.05 eV more in mid-gap, and has (+4/+3) at 0.52 eV; (+3/+1) at 1.76 eV; (+1/0) at 1.89 eV; (0/−1) at 2.72 eV; (−1/−2) at 3.69 eV. On N5 it costs 0.55 eV more in mid-gap, and has (+4/+1) at 1.41 eV; (+1/0) at 2.04 eV; (0/−1) at 2.77 eV; (−1/−2) at 3.75 eV.", "No charge more positive than +4 was calculated, though it may reach one, so a level may be missing, and the formation energy too high.", "Only the nearest neighbours are listed, so longer bonds may be left out.", "An element's sites are numbered in the order in which the structure lists them.", "Every value leaves out spin–orbit coupling, which in r²SCAN hardly changes the host's gap.", "The host was relaxed with its symmetry kept. On a coarser k-mesh that both codes took, VASP's gap with the supercell's PAW files differs from our DFT code's in HSE06 by −0.008 eV (−0.2%), and in DD-RSH-CAM by −0.045 eV (−0.7%). The conduction-band bottom is set by our DFT code's gap, so depths below it from VASP's cells would change by as much against VASP's own.", "DD-RSH-CAM's share of exact exchange comes from the electronic permittivity in r²SCAN, and wasn't made self-consistent. Fitted to the screening in the random-phase approximation on r²SCAN's bands, its inverse range is 1.44 Å⁻¹.", "The search can still miss a lower structure. In 91 settled defects of a random sample, twelve further random starting structures at each charge that they held lowered the least energy at some Fermi level by over 0.1 eV in 11, in r²SCAN's first supercell. The median of those falls was 0.4 eV (17% of the gap), and the largest 1.9 eV. Counting unstable charges too, 27 of 424 states fell by over 0.1 eV. This record's values include no such further random structures.", "At a charge of +4, the stage with random starts replaced the search's earlier state, for a gain of under 0.5 eV. That earlier state may not have gone on to any larger supercell or hybrid, where it could be the lower. ", "To scale any error here, 0.1 eV is 1.9% of this crystal's gap in HSE06. The tests and other runs of ours that the methods' notes cite mostly used earlier builds of the programs."], "on r²SCAN": ["Aligned by the mean electrostatic potential, HSE06's valence-band top lies 0.63 eV below r²SCAN's, and its conduction-band bottom 0.11 eV above r²SCAN's, whose gap is 4.48 eV with the supercell's settings. Unless it is said below, a deep level stays put while those edges move, so its depth changes by that edge's shift.", "With r²SCAN, VASP also relaxed the states that are stable or nearly so in a larger supercell, of 128 atoms whose images lie 11.8 Å apart, and corrected them likewise. That changed their energies by +0.39 eV at +4, +0.37 eV at +3, +0.23 eV at +2, +0.06 eV at +1, +0.03 eV at 0, +0.05 eV at −1, +0.02 eV at −1 with the hole trapped and +0.13 eV at −2. The results include those changes, while the structures and the relaxation that follows a capture are the first cell's. Any other charge takes the change of the nearest one that was repeated without a trapped carrier. Counting from the valence-band top, the first cell alone gave (+4/+1) at 1.64 eV; (+1/0) at 1.88 eV; (0/−1) at 2.82 eV; (−1/−2) at 3.70 eV. Not all of that is settled. A still larger cell might move (+4/+1) by up to as much again, either way.", "At a charge of −2, it has 1 Ga at 1.90 Å and 3 Al at 1.94 to 1.97 Å, where N had 3 Al at 1.89 Å and 1 Ga at 1.94 Å. At a charge of −1, with one unpaired electron and 50% of the atoms' spin on one B, it has 1 Ga at 1.94 Å and 3 Al at 2.00 Å, where N had 3 Al at 1.89 Å and 1 Ga at 1.94 Å. At a charge of 0, with two unpaired electrons and 50% of the atoms' spin on one B, it has 1 Ga at 1.97 Å and 3 Al at 2.03 to 2.08 Å, where N had 3 Al at 1.89 Å and 1 Ga at 1.94 Å. At a charge of +1, with three unpaired electrons and 49% of the atoms' spin on one B, it has 1 Ga at 2.07 Å and 3 Al at 2.12 to 2.15 Å, where N had 3 Al at 1.89 Å and 1 Ga at 1.94 Å. At a charge of +4, it has 3 N at 1.50 Å and 1 Ga at 2.13 Å, where N had 3 Al at 1.89 Å and 1 Ga at 1.94 Å (of which 3 Al are now 3.01 to 3.98 Å away), and lies 2.5 Å off the site, and one Ga atom has moved 0.8 Å off its site.", "At a charge of +2 it or the atoms near it can rearrange, but the best such structure that was found misses being stable by 0.23 eV where it comes nearest: it has 2 N at 1.55 Å, where N had 3 Al at 1.89 Å and 1 Ga at 1.94 Å (of which 1 Ga is now 3.80 Å away and 3 Al are now 2.25 to 2.30 Å away), and lies 1.9 Å off the site.", "These energies put the crystal 2 meV per atom above its competing phases of other formulas, which is within the functional's error, so it is taken as level with them, which narrows the chemical potentials' range or fixes them.", "At a charge of −1 the defect can capture a hole from the valence-band top, which frees 2.85 eV. The atoms then move, by 1.3 amu^½ Å in mass-weighted distance, and give 0.68 eV to phonons, so the emission peaks at 2.17 eV. Of that relaxation, 0.23 eV is the correction for the cell's size, mostly for the ions' polarisation beyond it. The motion and its forces are only those within the cell. By the forces that set off that motion, the phonons' mean energy is 72 meV, and so the Huang–Rhys factor is 9.5. That makes the band 0.52 eV wide at half its height in the cold, and 0.55 eV at 300 K. The two states' parabolas cross 1.7 eV up, which is the classical barrier to capture without light. Any error in HSE06's gap passes into these energies. Stiff modes rule the phonons' mean energy, so the Huang–Rhys factor is a lower bound. In our tests of an earlier version of this method in GaN, emission peaks were 0.15 to 0.9 eV too low, or 4 to 26% of its gap.", "The closed shell at a charge of +2 came out unstable beside a stable open one, from whose structure it may not have been started. So a lower form or spin of it may have been missed, and its energy and levels aren't settled.", "These numbers aren't settled, and are only for information. The charges that came out stable are +4, +1, 0, −1 and −2. With the Fermi level at the valence-band top, the formation energy came out at 3.88 eV at a charge of +2. Counted from the valence-band top, the runs put the level (+4/+1) at 1.53 eV.", "N₂ is taken as no richer than at 1000 K and 1 bar, and all else is at 0 K.", "The size correction reaches 3.5 eV in the first supercell, so the energy at a charge of +4 and +3 is less sure. HSE06 often makes so wide a gap too narrow, by a few tenths of an eV or, in the widest, by over 2 eV, so levels may lie further from one edge or both than is given, and one just inside the true gap may be missed. The edges' error also passes into the formation energies of charged states, and of those with a shallow or localised carrier.", "The chemical potentials rest on energies at 0 K in r²SCAN, by our DFT code, of the elements, the host and any competing phases, each relaxed within its symmetry and searched for lower magnetic states in small cells. Those phases were picked from lists of known and predicted crystals by earlier calculations and learned potentials' estimates, so one may have been missed. Unmeasured cells that seem to be only the host with a little of the guest weren't counted.", "At a charge of +4 it has moved so far that it is really an interstitial beside a vacancy."], "on HSE06": ["Our DFT code then relaxed the perfect cell and eight of the defect's structures in HSE06, on the same lattice. The perfect cell's atoms moved by up to 0.01 Å, which gained 0.01 eV, and the defect's structures were given the same moves beforehand. The valence-band top and the gap of 5.23 eV are HSE06's by our DFT code for the crystal's own cell, whose atoms were relaxed likewise, but on a k-mesh and with its symmetry kept. That hardly changed the gap.", "The study in r²SCAN has these doubts. The closed shell at a charge of +2 came out unstable beside a stable open one, from whose structure it may not have been started. So a lower form or spin of it may have been missed, and its energy and levels aren't settled. The hybrid started only from its structures, so a level beside a charge of +2 isn't settled here either.", "At each structure's end our DFT code searched for a lower electronic state, with the net spin free. The atoms were held in that search, so it can miss a state that is lower only once they have moved. For the states that count it found none more than 0.03 eV lower.", "With r²SCAN, VASP also relaxed the states that are stable or nearly so in a larger supercell, of 128 atoms whose images lie 11.8 Å apart, and corrected them likewise. That changed their energies by +0.39 eV at +4, +0.37 eV at +3, +0.23 eV at +2, +0.06 eV at +1, +0.03 eV at 0, +0.05 eV at −1 and +0.13 eV at −2. HSE06 wasn't run in that cell, and its energies at those charges are given the same changes. A still larger cell might move a level by up to as much again, either way. Any other charge takes the change of the nearest one that was repeated without a trapped carrier. Where its own hole is spread and not trapped, that state takes the change of the one without it.", "As the Fermi level rises through the gap, the defect's charge seems to go from +4 to +1, then 0, then −1, then −2. (+4/+1) isn't settled, and came out 1.61 eV above the valence-band top and 3.62 eV below the conduction-band bottom. It takes more than one electron at once (negative U), and there the charge +3 lies 0.12 eV higher and +2 lies 0.01 eV higher. (+1/0) lies 1.74 eV above the valence-band top and 3.49 eV below the conduction-band bottom. (0/−1) lies 2.71 eV above the valence-band top and 2.52 eV below the conduction-band bottom. (−1/−2) lies 3.57 eV above the valence-band top and 1.65 eV below the conduction-band bottom.", "Counting from the valence-band top, the study from r²SCAN's energies, in the same gap, has (+4/+1) at 1.53 eV; (+1/0) at 1.85 eV; (0/−1) at 2.85 eV; (−1/−2) at 3.78 eV. Not all of that study's levels are settled.", "At a charge of −2, it has 1 Ga at 1.91 Å and 3 Al at 1.93 to 1.97 Å, where N had 3 Al at 1.89 Å and 1 Ga at 1.93 Å. At a charge of −1, with one unpaired electron and 40% of the atoms' spin on one B, it has 1 Ga at 1.95 Å and 3 Al at 2.00 Å, where N had 3 Al at 1.89 Å and 1 Ga at 1.93 Å. At a charge of 0, with two unpaired electrons and 41% of the atoms' spin on one B, it has 1 Ga at 1.98 Å and 3 Al at 2.04 to 2.09 Å, where N had 3 Al at 1.89 Å and 1 Ga at 1.93 Å. At a charge of +1, with three unpaired electrons and 42% of the atoms' spin on one B, it has 1 Ga at 2.09 Å and 3 Al at 2.12 to 2.16 Å, where N had 3 Al at 1.89 Å and 1 Ga at 1.93 Å.", "At a charge of +2 it can rearrange, but the best such structure that was found misses being stable by 0.01 eV where it comes nearest: it has 2 N at 1.54 Å, where N had 3 Al at 1.89 Å and 1 Ga at 1.93 Å (of which 1 Ga is now 3.80 Å away and 3 Al are now 2.26 to 2.31 Å away), and lies 1.9 Å off the site.", "The defect's own relaxation in HSE06 gained 0.02 eV at +4, 0.02 eV at +3, 0.03 eV at +2, 0.01 eV at +1, 0.01 eV at 0, 0.02 eV at −1 and 0.01 eV at −2.", "At a charge of −1 the defect can capture a hole from the valence-band top, which frees 2.71 eV. The atoms then move, by 1.4 amu^½ Å in mass-weighted distance, and give 0.69 eV to phonons, so the emission peaks at 2.02 eV. Of that relaxation, 0.23 eV is the correction for the cell's size, mostly for the ions' polarisation beyond it. The motion and its forces are only those within the cell. By the forces that set off that motion, the phonons' mean energy is 74 meV, and so the Huang–Rhys factor is 9.3. That makes the band 0.54 eV wide at half its height in the cold, and 0.57 eV at 300 K. The two states' parabolas cross 1.5 eV up, which is the classical barrier to capture without light. Any error in HSE06's gap passes into these energies. Stiff modes rule the phonons' mean energy, so the Huang–Rhys factor is a lower bound. This hybrid's light, as it's calculated here, wasn't checked against measurement.", "HSE06 often makes so wide a gap too narrow, by a few tenths of an eV or, in the widest, by over 2 eV, so levels may lie further from one edge or both than is given, and one just inside the true gap may be missed.", "At a charge of +4 it has moved so far that it is really an interstitial beside a vacancy."], "on DD-RSH-CAM": ["Our DFT code then relaxed the perfect cell and eight of the defect's structures in DD-RSH-CAM, on the same lattice. The perfect cell's atoms moved by up to 0.01 Å, which gained 0.00 eV, and the defect's structures were given the same moves beforehand. The valence-band top and the gap of 5.99 eV are DD-RSH-CAM's by our DFT code for the crystal's own cell, whose atoms were relaxed likewise, but on a k-mesh and with its symmetry kept. That hardly changed the gap. DD-RSH-CAM's share of exact exchange falls from 100% at short range to 23% at long range, which is the inverse of the crystal's electronic permittivity, and is half way between at 0.3 Å.", "The study in r²SCAN has these doubts. The closed shell at a charge of +2 came out unstable beside a stable open one, from whose structure it may not have been started. So a lower form or spin of it may have been missed, and its energy and levels aren't settled. The hybrid started only from its structures, so a level beside a charge of +2 isn't settled here either.", "At each structure's end our DFT code searched for a lower electronic state, with the net spin free. The atoms were held in that search, so it can miss a state that is lower only once they have moved. For the states that count it found none more than 0.03 eV lower.", "With r²SCAN, VASP also relaxed the states that are stable or nearly so in a larger supercell, of 128 atoms whose images lie 11.8 Å apart, and corrected them likewise. That changed their energies by +0.39 eV at +4, +0.37 eV at +3, +0.23 eV at +2, +0.06 eV at +1, +0.03 eV at 0, +0.05 eV at −1 and +0.13 eV at −2. DD-RSH-CAM wasn't run in that cell, and its energies at those charges are given the same changes. A still larger cell might move a level by up to as much again, either way. Any other charge takes the change of the nearest one that was repeated without a trapped carrier. Where its own hole is spread and not trapped, that state takes the change of the one without it.", "As the Fermi level rises through the gap, the defect's charge seems to go from +4 to +3, then +1, then 0, then −1, then −2. (+4/+3) lies 2.18 eV above the valence-band top and 3.81 eV below the conduction-band bottom. (+3/+1) isn't settled, and came out 2.18 eV above the valence-band top and 3.81 eV below the conduction-band bottom. It takes more than one electron at once, but there the charge +2 lies 0.05 eV higher, so near that a negative U isn't shown. (+1/0) lies 2.34 eV above the valence-band top and 3.64 eV below the conduction-band bottom. (0/−1) lies 3.30 eV above the valence-band top and 2.68 eV below the conduction-band bottom. (−1/−2) lies 4.18 eV above the valence-band top and 1.81 eV below the conduction-band bottom.", "Counting from the valence-band top, the study from r²SCAN's energies, in HSE06's gap of 5.2 eV, has (+4/+1) at 1.53 eV; (+1/0) at 1.85 eV; (0/−1) at 2.85 eV; (−1/−2) at 3.78 eV. That puts (+4/+1) 3.70 eV, (+1/0) 3.38 eV, (0/−1) 2.38 eV and (−1/−2) 1.45 eV below HSE06's conduction-band bottom. Not all of that study's levels are settled.", "At a charge of −2, it has 1 Ga at 1.93 Å and 3 Al at 1.94 to 1.98 Å, where N had 3 Al at 1.89 Å and 1 Ga at 1.93 Å. At a charge of −1, with one unpaired electron and 40% of the atoms' spin on one B, it has 1 Ga at 1.96 Å and 3 Al at 2.00 Å, where N had 3 Al at 1.89 Å and 1 Ga at 1.93 Å. At a charge of 0, with two unpaired electrons and 41% of the atoms' spin on one B, it has 1 Ga at 1.99 Å and 3 Al at 2.05 to 2.09 Å, where N had 3 Al at 1.89 Å and 1 Ga at 1.93 Å. At a charge of +1, with three unpaired electrons and 42% of the atoms' spin on one B, it has 1 Ga at 2.11 Å and 3 Al at 2.13 to 2.17 Å, where N had 3 Al at 1.89 Å and 1 Ga at 1.93 Å.", "The defect's own relaxation in DD-RSH-CAM gained 0.04 eV at +4, 0.04 eV at +3, 0.04 eV at +2, 0.03 eV at +1, 0.02 eV at 0, 0.01 eV at −1 and 0.01 eV at −2.", "At a charge of −1 the defect can capture a hole from the valence-band top, which frees 3.30 eV. The atoms then move, by 1.3 amu^½ Å in mass-weighted distance, and give 0.73 eV to phonons, so the emission peaks at 2.57 eV. Of that relaxation, 0.23 eV is the correction for the cell's size, mostly for the ions' polarisation beyond it. The motion and its forces are only those within the cell. By the forces that set off that motion, the phonons' mean energy is 75 meV, and so the Huang–Rhys factor is 9.7. That makes the band 0.55 eV wide at half its height in the cold, and 0.58 eV at 300 K. The two states' parabolas cross 2.3 eV up, which is the classical barrier to capture without light. Any error in DD-RSH-CAM's gap passes into these energies. Stiff modes rule the phonons' mean energy, so the Huang–Rhys factor is a lower bound. This hybrid's light, as it's calculated here, wasn't checked against measurement."]}, "run_times": ["HSE06 single point, with a search for lower states, in our DFT code, 2 runs (64 atoms): 145 to 298 s each on 8 vCPUs (AMD EPYC, Intel Xeon).", "HSE06 relaxation, with a search for lower states, in our DFT code, 9 runs (64 atoms): 83 to 705 s each on 8 vCPUs (AMD EPYC, Intel Xeon).", "HSE06 band edges of the host in our DFT code (16 atoms): 16 s on 16 vCPUs (AMD EPYC).", "HSE06 relaxation of the host's own cell in our DFT code (16 atoms): 155 s on 8 vCPUs (Intel Xeon).", "HSE06 band edges of the host in our DFT code (16 atoms): 84 s on 8 vCPUs (Intel Xeon).", "DD-RSH-CAM single point, with a search for lower states, in our DFT code, 2 runs (64 atoms): 205 to 730 s each on 8 vCPUs (Intel Xeon).", "DD-RSH-CAM relaxation, with a search for lower states, in our DFT code, 9 runs (64 atoms): 110 to 1,093 s each on 8 vCPUs (Intel Xeon).", "DD-RSH-CAM band edges of the host in our DFT code (16 atoms): 28 s on 16 vCPUs (AMD EPYC).", "DD-RSH-CAM relaxation of the host's own cell in our DFT code (16 atoms): 94 s on 8 vCPUs (AMD EPYC).", "DD-RSH-CAM band edges of the host in our DFT code (16 atoms): 79 s on 8 vCPUs (AMD EPYC).", "HSE06 single point of a reference in our DFT code, 2 runs (2 to 12 atoms): 8 to 19 s each on 8 vCPUs (AMD EPYC).", "r²SCAN single point, with a search for lower states, in our DFT code, 6 runs (64 atoms): 26 to 76 s each on 8 vCPUs (AMD EPYC, Intel Xeon).", "r²SCAN single point of a reference in our DFT code, 2 runs (2 to 12 atoms): 3 s each on 8 vCPUs (AMD EPYC).", "G₀W₀ of the host in our DFT code (16 atoms): 24 s on 16 vCPUs (AMD EPYC).", "G₀W₀ of a doped supercell in our DFT code (64 atoms): 83 s on 16 vCPUs (Intel Xeon)."]}